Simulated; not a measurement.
{"formula": "Rb2Te", "space_group": "Fm-3m", "property": "Seebeck coefficient against doping and temperature", "of": {"carriers": "electrons"}, "method": {"name": "Boltzmann equation at a constant relaxation time, on HSE06's bands with spin–orbit coupling, as our own script fitted them to its levels and r²SCAN's", "program": "The DFT code and BoltzTraP2 26.3.1", "known_error": "In our only tests with gaps over 1 eV in r²SCAN, on three oxides and TiCoSb, whose gaps reach 2.2 eV, it fell short of all 14 measured coefficients, typically by a third."}, "notes": ["BoltzTraP2 interpolated the bands from 37 k-points that symmetry leaves distinct, and misses further points near the edges by about 1 meV.", "Each mass is that of one parabolic band with as many electrons and the same conductivity or Seebeck coefficient.", "While one sign of carrier conducts, the coefficient depends on how the relaxation time changes with energy, and not on its length. The second set of values has scattering in proportion to the density of states, which in doped crystals missed measurements by more, nearly always falling short, and sometimes had the wrong sign.", "The highest power factor is sought among the dopings of 10¹⁷ to 10²¹ per cm³ that give the coefficient the carriers' own sign, and leave the Fermi level within 0.5 eV of the gap.", "Doping only moves the Fermi level in the static crystal's bands, which is crude at 10²¹ per cm³. Phonon drag and polarons are left out, and whether the crystal can be so doped or so heated isn't calculated.", "The remaining notes are on the crystal's structure and ground state.", "A real form can lie above another if it is made at high pressure or temperature. DFT can also misrank two forms, as r²SCAN puts rutile above anatase, and hcp Co above bcc.", "The gap in r²SCAN+rVV10 is typically 20 to 30% too narrow, by our tests.", "With spin–orbit coupling a gap in r²SCAN+rVV10 is usually too narrow, so it needn't be nearer the real one than the gap without."], "caution": "Some of these results are doubtful; see the notes after them.", "structure": {"cell": {"a": 8.476}, "sites": [["Rb", "8c", 0.25, 0.25, 0.25], ["Te", "4a", 0, 0, 0]], "relaxed_in": "r²SCAN+rVV10", "starting_structure": "a calculated one from the Materials Project"}, "values": {"net_doping_per_cm3": [1e+18, 1e+19, 1e+20, 1e+21], "seebeck_coefficient_microvolt_per_K": {"300 K": [-344, -160, -44, null], "600 K": [-434, -241, -85, null], "900 K": [-487, -292, -120, null]}, "seebeck_coefficient_with_scattering_by_density_of_states_microvolt_per_K": {"300 K": [-295, -121, -26, null], "600 K": [-384, -195, -53, null], "900 K": [-436, -243, -80, null]}, "conductivity_over_relaxation_time_1e18_per_ohm_m_s": {"300 K": [0.089, 0.88, 8.1, null], "600 K": [0.086, 0.86, 8.0, null], "900 K": [0.084, 0.83, 7.9, null]}, "fermi_level_above_the_conduction_band_bottom_eV": {"300 K": [-0.04, 0.04, 0.24, null], "600 K": [-0.13, 0.0, 0.23, null], "900 K": [-0.25, -0.06, 0.21, null]}, "conductivity_mass_in_electron_masses": {"300 K": [0.32, 0.32, 0.35, null], "600 K": [0.33, 0.33, 0.35, null], "900 K": [0.34, 0.34, 0.36, null]}, "seebeck_mass_in_electron_masses": {"300 K": [0.31, 0.31, 0.32, null], "600 K": [0.31, 0.32, 0.32, null], "900 K": [0.32, 0.32, 0.33, null]}, "highest_power_factor_over_relaxation_time_1e10_W_per_m_K2_s": {"300 K": 2.3, "600 K": 6.4, "900 K": 11}, "doping_at_that_power_factor_per_cm3": {"300 K": 2e+19, "600 K": 4e+19, "900 K": 8e+19}, "seebeck_coefficient_at_that_power_factor_microvolt_per_K": {"300 K": -129, "600 K": -136, "900 K": -135}, "gap_of_these_bands_eV": 2.51}, "ground_state": {"method": "r²SCAN+rVV10", "program": "dft", "energy_above_hull_meV_per_atom": 8, "magnetic_order": "none"}, "notes_on_the_results": {"notes": ["The bands are r²SCAN's, corrected by a fit to HSE06's own levels at 44 k-points. Near the edges the fit misses a point that is left out of it by about 1 meV, on average.", "The bands have a gap of 2.51 eV, against a gap of 2.16 eV in r²SCAN with spin–orbit coupling.", "Within 0.3 eV of their bottom, the conduction bands have minima at Γ (one valley).", "A null Seebeck coefficient at one doping is where the Fermi level would lie over 0.5 eV beyond the gap, which wasn't calculated.", "The remaining notes are on the crystal's structure and ground state.", "The crystal lies 8 meV per atom above another structure of this formula, one from the Materials Project in space group Pnma."]}, "run_times": {"this_property": ["r²SCAN single point, 2 runs (3 atoms): 6 s (4×4×4 k-mesh) and 7 s (7×7×7 k-mesh) on 4 vCPUs (AMD EPYC).", "r²SCAN single point with band energies, 2 runs (3 atoms, 4×4×4 k-mesh): 6 s (bands at 12 k-points) and 7 s (bands at 33 k-points) on 4 vCPUs (AMD EPYC).", "r²SCAN+SOC single point with band energies, 4 runs (3 atoms, 4×4×4 k-mesh): from 10 s (bands at 8 k-points) to 17 s (bands at 43 k-points) on 4 vCPUs (Intel Xeon), summing to 49 s.", "Gaussian-process model of a hybrid's correction to the bands, 3 runs: 1 to 2 s each on 4 vCPUs (AMD EPYC), summing to 4 s.", "HSE06+SOC single point with band energies, 2 runs (3 atoms, 4×4×4 k-mesh, light settings): 51 s (bands at 8 k-points) and 61 s (bands at 28 k-points) on 16 vCPUs (Intel Xeon).", "BoltzTraP2, band interpolation and Boltzmann transport (3 atoms, 4 bands, 37 irreducible k-points): 5 s on 4 vCPUs (AMD EPYC).", "BoltzTraP2, band interpolation and search for valleys (3 atoms, 4 bands, 37 irreducible k-points): 3 s on 4 vCPUs (AMD EPYC).", "Together these used 36 vCPU-minutes."]}}